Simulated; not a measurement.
{"material": "amorphous SiO₂/largely crystalline HfO₂ with an oxide layer of Ge", "family": "dipole layers between amorphous silica and largely crystalline hafnia", "design": {"dopant": "Ge", "codopant": null, "share": 50}, "added_cations_1e14_per_cm2": {"Ge": 7.26}, "method": "Learned potentials made this structure. NEP89 quenched the two films, and PET-MAD relaxed them, and then, with every mass set to 25 u, melted the middle of the stack at 5000 K, held it at 3200 K for 4.5 ps, cooled it to 1400 K in 9 ps and then to 100 K, and relaxed it. r²SCAN at 500 eV (PAW, Γ point, dipole correction) then relaxed it for up to 12 steps, towards 0.12 eV/Å. Atoms tagged 0 stayed where the potentials put them, and those tagged 2 moved as one body. The undoped stacks' and crystalline oxides' values were calculated beforehand in the DFT code, with the same PAW files. A threshold shift is the vacuum step of a blank, which is the same stack with a layer of HfO₂, less this stack's.", "check_against_measurements": "This method missed its check: for six elements, differences between mean shifts were 0.32 V off, where 0.25 was allowed and predicting no change gives 0.44. That supports a large change's direction, and not its size. The other quantities are unchecked. No measured shift was compared for Ge.", "limits": "There is no silicon channel, gate metal or fixed charge, and the layer was put at the interface by hand. The potentials have no explicit long-range electrostatics. PET-MAD's energies favour large dipoles more than r²SCAN's do, so it probably exaggerates differences between layers. The slab's free faces can set its gap. The melt's height is fixed by an assumed volume for each oxide, which the added thickness mostly repeats.", "note": "This is one small glass. Its step scatters from glass to glass by 0.6 to 1.2 V, depending on the layer, so only the mean of many is a prediction. A state's shares are as the DFT code divides it among the atoms, and another division would give other shares.", "zero_of_the_shifts": "The blank only adds HfO₂ to HfO₂, which should shift nothing, yet its vacuum step lies 0.26 ± 0.05 V from that of the stack with no layer, for an unknown cause. So the zero of these shifts is unsure by about that much, and those from the blank were mostly more negative than the measured ones.", "threshold_shift_of_all_cells_V": {"mean": 0.011, "standard_error": 0.078, "cells": 122, "mean_from_the_stack_with_no_layer": 0.277}, "r2SCAN": {"vacuum_step_hafnia_less_silica_eV": -1.805, "slab_gap_eV": 4.212, "highest_filled_state_shares": {"O": 0.95, "Si": 0.0, "Hf": 0.05, "Ge": 0.0}, "lowest_empty_state_shares": {"O": 0.46, "Si": 0.01, "Hf": 0.44, "Ge": 0.09}, "threshold_shift_V": 0.422, "largest_force_left_eV_per_angstrom": 0.078, "dopants": {"Ge": {"effective_coordination_number": 4.11, "oxygen_bond_angstrom": 1.767, "share_of_its_oxygens_on_Si": 0.43, "share_of_its_oxygens_on_Hf": 0.53}}, "Si_O_Si_bridges": 39, "oxygens_on_one_Si": 18, "O_O_bonds": 0}, "structure_from_the_learned_potentials": {"cell_angstrom": [10.5, 10.5, 29.0], "elements": "O O O O O O O O Si O Si O O O Si O Si O O Si O Si O O Si Si Si O O O Si O O O Si O Si O O O Si O O O O O O O O Si Si Si Si O Si O O O O Si O O Si O Si O Si O O O Si Si Hf O O Hf Hf O O O O Hf O O O O O Hf O Hf O O O O Hf O O Hf O Hf O Hf O O O O O O Hf O O O O Hf Hf Hf O Hf O O Hf O O O Hf O Hf O O O Hf Hf O O Hf O Hf O O O Hf O Hf O O O O Ge Ge O O Ge O Ge O O O Ge O O O O Ge O O Ge O Ge", "tags": "001010101101101100101000000111100101010101101000101000101111001110101011212122221212212111121121211212122211222212112122112122122122112111121211111111111111111111111111", "positions_angstrom": [[5.346, 7.885, 5.418], [6.791, 5.822, 5.819], [8.809, 7.161, 10.315], [0.037, 2.566, 6.634], [8.668, 5.809, 13.791], [3.437, 4.273, 8.053], [8.133, 3.24, 13.366], [1.665, 0.792, 5.666], [3.725, 8.923, 11.145], [8.231, 1.825, 10.48], [1.586, 2.216, 6.428], [7.284, 5.141, 9.822], [0.341, 8.506, 11.07], [2.336, 8.826, 7.164], [7.744, 0.518, 9.529], [1.743, 3.649, 9.754], [7.77, 0.373, 6.267], [4.191, 5.452, 5.795], [5.681, 4.094, 17.352], [1.474, 7.513, 7.641], [4.694, 1.416, 12.224], [8.383, 5.905, 6.088], [7.542, 0.557, 7.862], [5.347, 9.317, 7.615], [9.937, 8.491, 5.878], [5.214, 8.133, 8.729], [2.143, 9.734, 5.803], [10.472, 3.534, 11.645], [5.068, 9.117, 12.073], [3.983, 8.385, 9.661], [9.25, 8.609, 10.887], [5.153, 6.782, 7.814], [8.458, 3.424, 7.954], [2.074, 1.941, 11.907], [2.932, 2.97, 8.868], [3.056, 10.36, 10.894], [5.375, 6.476, 6.217], [8.965, 4.226, 15.89], [8.534, 5.994, 7.713], [2.695, 7.829, 11.71], [9.028, 3.075, 6.456], [6.555, 4.742, 14.95], [9.96, 4.84, 9.494], [8.937, 9.77, 5.968], [1.109, 5.833, 11.275], [9.098, 7.178, 5.342], [3.725, 9.862, 5.362], [1.899, 6.135, 6.861], [8.814, 9.838, 9.924], [8.52, 4.809, 8.824], [7.272, 6.645, 10.464], [2.922, 4.879, 6.622], [5.168, 9.394, 5.986], [10.449, 7.977, 7.333], [10.303, 8.623, 15.79], [0.84, 8.941, 5.099], [6.47, 7.806, 9.678], [8.548, 8.68, 12.36], [1.179, 7.85, 15.586], [0.719, 2.456, 12.592], [6.382, 10.398, 5.553], [2.355, 1.893, 7.815], [1.43, 7.34, 10.805], [3.874, 2.219, 9.919], [5.385, 3.955, 15.746], [8.192, 1.866, 5.759], [3.403, 1.391, 11.242], [2.261, 3.598, 5.83], [1.658, 7.243, 9.208], [8.988, 4.465, 5.604], [0.612, 4.484, 10.52], [8.126, 4.435, 14.498], [3.95, 2.44, 23.476], [9.024, 8.15, 14.891], [2.661, 4.193, 23.846], [5.17, 7.535, 18.474], [1.284, 4.191, 22.376], [0.162, 9.442, 22.079], [7.942, 5.935, 21.885], [7.936, 9.436, 21.884], [5.532, 2.414, 15.215], [3.946, 9.44, 23.476], [5.04, 0.621, 17.188], [5.415, 5.94, 22.078], [5.1, 7.69, 23.897], [6.663, 4.214, 20.089], [2.688, 9.44, 21.893], [2.114, 3.213, 15.582], [9.233, 7.657, 19.805], [2.549, 6.47, 15.865], [0.514, 2.433, 16.502], [7.906, 7.688, 23.837], [7.111, 6.686, 17.923], [6.83, 6.601, 12.009], [1.283, 7.692, 22.378], [1.475, 4.226, 20.346], [2.655, 0.69, 23.847], [2.443, 9.601, 19.683], [1.566, 7.632, 20.102], [3.952, 5.94, 23.474], [9.328, 0.231, 19.076], [6.535, 4.191, 22.371], [7.083, 0.729, 20.28], [10.347, 7.692, 23.901], [5.102, 4.19, 23.898], [2.658, 7.693, 23.849], [8.908, 4.422, 18.936], [4.225, 2.783, 19.528], [9.195, 9.44, 23.468], [2.692, 5.944, 21.892], [0.164, 2.442, 22.08], [5.411, 9.442, 22.081], [7.515, 1.931, 17.916], [9.197, 2.441, 23.469], [8.485, 2.243, 19.605], [10.326, 4.18, 17.369], [5.098, 0.691, 23.9], [2.26, 2.493, 19.559], [7.905, 0.692, 23.833], [10.345, 0.691, 23.897], [7.548, 8.205, 16.383], [3.21, 6.896, 17.683], [7.908, 4.193, 23.846], [5.388, 8.126, 16.514], [6.528, 0.692, 22.368], [7.939, 2.449, 21.885], [7.992, 9.471, 19.873], [0.167, 5.943, 22.084], [10.349, 4.189, 23.899], [1.167, 5.045, 15.908], [1.282, 0.691, 22.376], [9.196, 5.939, 23.471], [1.482, 0.727, 20.391], [6.274, 0.155, 10.161], [6.531, 7.692, 22.367], [2.306, 0.862, 18.196], [2.372, 5.713, 19.367], [6.607, 7.65, 20.228], [10.477, 10.201, 15.985], [2.69, 2.438, 21.894], [7.901, 5.994, 19.661], [5.412, 2.442, 22.08], [0.382, 0.712, 17.656], [2.945, 1.429, 15.382], [2.214, 3.989, 18.04], [6.655, 7.818, 14.449], [9.522, 8.065, 17.222], [5.906, 0.189, 11.891], [8.435, 1.861, 12.297], [6.874, 9.34, 18.221], [0.994, 9.2, 18.31], [7.921, 7.299, 13.261], [4.863, 10.09, 14.488], [4.983, 8.375, 14.775], [0.573, 6.074, 18.3], [4.243, 9.022, 19.299], [7.28, 0.634, 12.839], [4.569, 0.976, 15.533], [3.721, 7.295, 14.442], [3.842, 4.513, 15.516], [10.412, 2.465, 18.86], [4.493, 5.664, 19.366], [0.121, 7.722, 18.708], [1.206, 3.21, 13.9], [7.505, 10.178, 15.99], [5.236, 4.063, 19.026], [10.056, 1.316, 12.727], [6.762, 0.466, 17.347]]}, "structure_after_r2SCAN": {"cell_angstrom": [10.5, 10.5, 29.0], "elements": "O O O O O O O O Si O Si O O O Si O Si O O Si O Si O O Si Si Si O O O Si O O O Si O Si O O O Si O O O O O O O O Si Si Si Si O Si O O O O Si O O Si O Si O Si O O O Si Si Hf O O Hf Hf O O O O Hf O O O O O Hf O Hf O O O O Hf O O Hf O Hf O Hf O O O O O O Hf O O O O Hf Hf Hf O Hf O O Hf O O O Hf O Hf O O O Hf Hf O O Hf O Hf O O O Hf O Hf O O O O Ge Ge O O Ge O Ge O O O Ge O O O O Ge O O Ge O Ge", "tags": "001010101101101100101000000111100101010101101000101000101111001110101011212122221212212111121121211212122211222212112122112122122122112111121211111111111111111111111111", "positions_angstrom": [[5.346, 7.885, 5.418], [6.791, 5.822, 5.819], [8.777, 7.137, 10.325], [0.037, 2.566, 6.634], [8.523, 5.661, 13.841], [3.437, 4.273, 8.053], [8.045, 3.102, 13.394], [1.665, 0.792, 5.666], [3.674, 8.88, 11.11], [8.128, 1.795, 10.489], [1.586, 2.216, 6.428], [7.274, 5.119, 9.812], [0.299, 8.482, 11.077], [2.336, 8.826, 7.164], [7.687, 0.486, 9.529], [1.745, 3.647, 9.76], [7.77, 0.373, 6.267], [4.191, 5.452, 5.795], [5.5, 3.875, 17.365], [1.474, 7.513, 7.641], [4.63, 1.341, 12.228], [8.383, 5.905, 6.088], [7.542, 0.557, 7.862], [5.347, 9.317, 7.615], [9.937, 8.491, 5.878], [5.214, 8.133, 8.729], [2.143, 9.734, 5.803], [10.422, 3.484, 11.604], [5.012, 9.051, 12.041], [3.951, 8.345, 9.63], [9.203, 8.574, 10.93], [5.153, 6.782, 7.814], [8.458, 3.424, 7.954], [2.017, 1.893, 11.871], [2.932, 2.97, 8.868], [3.015, 10.323, 10.851], [5.375, 6.476, 6.217], [8.803, 4.059, 15.932], [8.534, 5.994, 7.713], [2.651, 7.796, 11.694], [9.028, 3.075, 6.456], [6.404, 4.547, 14.976], [9.962, 4.845, 9.479], [8.937, 9.77, 5.968], [1.067, 5.804, 11.289], [9.098, 7.178, 5.342], [3.725, 9.862, 5.362], [1.899, 6.135, 6.861], [8.745, 9.815, 9.988], [8.52, 4.809, 8.824], [7.243, 6.617, 10.464], [2.922, 4.879, 6.622], [5.168, 9.394, 5.986], [10.449, 7.977, 7.333], [10.149, 8.432, 15.794], [0.84, 8.941, 5.099], [6.45, 7.797, 9.698], [8.529, 8.578, 12.416], [1.016, 7.645, 15.599], [0.633, 2.365, 12.528], [6.382, 10.398, 5.553], [2.355, 1.893, 7.815], [1.379, 7.31, 10.802], [3.862, 2.207, 9.925], [5.229, 3.75, 15.75], [8.192, 1.866, 5.759], [3.358, 1.352, 11.219], [2.261, 3.598, 5.83], [1.624, 7.223, 9.209], [8.988, 4.465, 5.604], [0.593, 4.457, 10.515], [7.984, 4.286, 14.53], [3.742, 2.247, 23.504], [8.866, 7.965, 14.9], [2.453, 4.0, 23.874], [4.977, 7.351, 18.471], [1.077, 3.999, 22.404], [-0.045, 9.249, 22.107], [7.734, 5.742, 21.913], [7.729, 9.244, 21.912], [5.377, 2.212, 15.217], [3.739, 9.247, 23.504], [4.861, 0.434, 17.186], [5.208, 5.748, 22.106], [4.893, 7.497, 23.925], [6.456, 4.022, 20.105], [2.481, 9.247, 21.921], [1.939, 3.02, 15.578], [9.037, 7.466, 19.814], [2.395, 6.27, 15.851], [0.362, 2.24, 16.527], [7.699, 7.496, 23.865], [6.926, 6.501, 17.948], [6.796, 6.549, 12.008], [1.076, 7.5, 22.406], [1.278, 4.043, 20.38], [2.448, 0.497, 23.875], [2.251, 9.412, 19.703], [1.358, 7.443, 20.124], [3.745, 5.747, 23.502], [9.128, 0.027, 19.103], [6.328, 3.999, 22.399], [6.886, 0.537, 20.311], [10.14, 7.5, 23.929], [4.895, 3.998, 23.926], [2.451, 7.5, 23.877], [8.724, 4.222, 18.977], [4.021, 2.598, 19.553], [8.988, 9.247, 23.496], [2.485, 5.751, 21.92], [-0.043, 2.25, 22.108], [5.204, 9.249, 22.109], [7.347, 1.72, 17.936], [8.989, 2.248, 23.497], [8.288, 2.041, 19.625], [10.157, 3.981, 17.401], [4.891, 0.498, 23.928], [2.055, 2.303, 19.593], [7.698, 0.5, 23.861], [10.138, 0.498, 23.925], [7.377, 8.006, 16.397], [3.031, 6.688, 17.67], [7.7, 4.001, 23.874], [5.224, 7.934, 16.514], [6.321, 0.499, 22.396], [7.731, 2.256, 21.913], [7.783, 9.276, 19.896], [-0.04, 5.75, 22.112], [10.142, 3.997, 23.927], [1.017, 4.842, 15.953], [1.074, 0.499, 22.404], [8.989, 5.746, 23.499], [1.277, 0.526, 20.42], [6.204, 0.112, 10.127], [6.323, 7.499, 22.395], [2.117, 0.666, 18.229], [2.173, 5.518, 19.384], [6.412, 7.458, 20.25], [10.323, 10.006, 15.995], [2.483, 2.245, 21.922], [7.709, 5.799, 19.682], [5.205, 2.249, 22.108], [0.196, 0.514, 17.676], [2.77, 1.234, 15.39], [2.016, 3.8, 18.09], [6.52, 7.658, 14.455], [9.357, 7.859, 17.219], [5.837, 0.118, 11.86], [8.343, 1.763, 12.289], [6.672, 9.157, 18.239], [0.801, 9.013, 18.334], [7.859, 7.198, 13.299], [4.696, 9.896, 14.494], [4.842, 8.184, 14.766], [0.383, 5.884, 18.32], [4.042, 8.806, 19.328], [7.217, 0.509, 12.822], [4.395, 0.785, 15.525], [3.591, 7.086, 14.441], [3.686, 4.305, 15.523], [10.229, 2.264, 18.879], [4.299, 5.47, 19.373], [-0.074, 7.532, 18.716], [1.061, 3.06, 13.891], [7.356, 9.976, 16.014], [5.035, 3.868, 19.033], [9.979, 1.221, 12.64], [6.581, 0.268, 17.347]]}, "run_times": ["melt and quench of 2 cells with the learned potential PET-MAD, 64 runs (168 atoms): 2,081 to 5,471 s each on 4 vCPUs (AMD EPYC, Intel Xeon).", "r²SCAN relaxation, 127 runs (168 atoms): 105 to 749 s each on 16 vCPUs (AMD EPYC, Intel Xeon).", "HSE06 single point, 4 runs (168 atoms): 431 to 1,491 s each on 16 vCPUs (AMD EPYC, Intel Xeon)."]}